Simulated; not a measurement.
{"formula": "In3GaN4", "space_group": "Cm", "property": "point defect", "of": {"defect": "C on N's site", "site": ["N", "2a", 0.4337, 0, 0.0975]}, "method": {"name": "r²SCAN supercell at one k-point, searched from several starting structures in PBEsol, relaxed in VASP, given its energies by single points in our DFT code, corrected for its size, and set against HSE06's band edges, with VASP's changes of energy in a larger supercell of 144 atoms", "program": "VASP 6.6.1 for the supercells' structures, with our DFT code for their energies, our DFT code for the band edges and the permittivity, and pydefect 0.10.1 for the correction", "known_error": "Twenty-four acceptors' levels were 0.26 eV from measured ones on average, and mostly too deep; formation energies were 0.5 eV off for Schottky and Frenkel pairs, nearly all in halides, and a like calculation of neutral oxygen vacancies was 0.8 eV off; those tests had no larger supercell, with which 21 acceptors' error fell from 0.22 to 0.16 eV. All those tests but the oxygen vacancies' had VASP's energies for the supercells, and not our DFT code's. The cells weren't relaxed again in our DFT code, which would usually change the energies only slightly."}, "caution": "Some of these results are doubtful; see the notes after them.", "structure": {"cell": {"a": 12.681, "b": 3.449, "c": 5.992, "beta": 117.93}, "sites": [["In", "2a", 0, 0, 0], ["In", "2a", 0.2441, 0, 0.9068], ["In", "2a", 0.4888, 0, 0.4893], ["Ga", "2a", 0.7457, 0, 0.4176], ["N", "2a", 0.1947, 0, 0.2137], ["N", "2a", 0.4337, 0, 0.0975], ["N", "2a", 0.6827, 0, 0.6624], ["N", "2a", 0.9213, 0, 0.5933]], "relaxed_in": "r²SCAN", "starting_structure": "an ordered model of a disordered alloy, made by putting other elements into a structure from the Materials Project or the Crystallography Open Database and relaxing it with the learned potential PET-OMat"}, "values": {"host_band_gap_eV": 1.01, "stable_charges": [3, 2, 1, 0], "further_charges_may_be_stable": true, "transition_levels": [{"charges": "+3/+2", "above_valence_band_eV": 0.94, "below_conduction_band_eV": 0.06, "kind": "shallow donor"}, {"charges": "+2/+1", "above_valence_band_eV": 0.98, "below_conduction_band_eV": 0.03, "kind": "shallow donor"}, {"charges": "+1/0", "above_valence_band_eV": 1.0, "below_conduction_band_eV": 0.01, "kind": "shallow donor"}], "formation_energy_with_fermi_level_at_valence_band_top_eV": {"+3": -0.11, "+2": 0.84, "+1": 1.82, "0": 2.82, "-1": 4.23}, "formation_energy_with_fermi_level_in_mid_gap_eV": null, "growth_for_these_energies": {"chemical_potentials_from_elements_at_0_K_eV": {"C": 0.0, "N": -0.2}, "in_equilibrium_with": ["the phases into which the crystal would decompose, in its place", "elemental C", "elemental In", "solid GaN from the Materials Project"]}}, "ground_state": {"method": "r²SCAN", "program": "our DFT code", "energy_above_hull_meV_per_atom": 47, "magnetic_order": "none"}, "notes_on_the_results": {"notes": ["Charges from +3 to −1 were calculated, in a supercell of 72 atoms whose images lie 10.3 Å apart. There, at one mean-value k-point, away from Γ, VASP relaxed 100 defect structures with PBEsol, and then, with r²SCAN, the best at each charge that the defect held. A relaxation stops, often at its first step in the second functional, once it is predicted to gain under 4 meV more in the first or 8 meV in the second, and that gain is counted. One that runs out of steps may have up to 50 meV left. The size correction (after Kumagai and Oba) uses a static permittivity of 11.9 to 13.2 by axis, from our DFT code's perturbation theory with r²SCAN. That functional gives this crystal a direct gap of only 0.33 eV, so the permittivity is a rough one, from a coarse k-mesh that avoids the points of high symmetry. Each of three sites of N had its own search through the charges. The numbers here are for the site N2, on which the defect costs least in r²SCAN, to within 0.05 eV, at a charge of +3. Of the four sites that N has, only three were calculated.", "Aligned by the mean electrostatic potential, HSE06's valence-band top lies 0.49 eV below r²SCAN's, and its conduction-band bottom 0.18 eV above r²SCAN's, whose gap is 0.34 eV with the supercell's settings. Unless it is said below, a deep level stays put while those edges move, so its depth changes by that edge's shift.", "The formation energies and levels are from single points in our DFT code with r²SCAN, at the same k-point, on the structures that VASP relaxed: the perfect cell's and the defect's at charges of +3, +2, +1, 0 and −1. The elements' energies are our DFT code's too, as the chemical potentials are. The structures, the spins, the orbitals that decide which states count, the band masses and the changes in the larger supercell are VASP's. So are r²SCAN's own gap and band edges above. Any other structure's energy is VASP's, plus the two codes' difference at the nearest of those charges.", "With r²SCAN, VASP also relaxed the states that are stable or nearly so in a larger supercell, of 144 atoms whose images lie 13.2 Å apart, and corrected them likewise. That changed their energies by −0.10 eV at +3, −0.11 eV at +2, +0.03 eV at 0 and −0.02 eV at −1. The results include those changes, while the structures and any other state's energy are the first cell's. Counting from the valence-band top, the first cell alone gave (+3/+2) shallow, about 0.064 eV from the conduction-band bottom by a hydrogen-like model; (+2/+1) shallow, about 0.028 eV from the conduction-band bottom by a hydrogen-like model; (+1/0) shallow, under 0.01 eV from the conduction-band bottom by a hydrogen-like model. A still larger cell might move the formation energy by up to as much again, either way.", "The level (+3/+2) is shallow: no deeper state of its electron was found by a search that began in PBEsol, and a hydrogen-like model with a calculated band mass of 0.082 free-electron masses binds it by roughly 0.064 eV. The level (+2/+1) is shallow: no deeper state of its electron was found by a search that began in PBEsol, and a hydrogen-like model with a calculated band mass of 0.082 free-electron masses binds it by roughly 0.028 eV. The level (+1/0) is shallow: no deeper state of its electron was found by a search that began in PBEsol, and a hydrogen-like model with a calculated band mass of 0.082 free-electron masses binds it by under 0.01 eV. No negative state was found to be stable in the gap (though the crossing (+3/−1) lies only 0.07 eV inside the conduction band).", "At a charge of +3, it has 1 N at 1.19 Å, where N had 4 In at 2.12 Å (of which 4 In are now 2.55 to 5.25 Å away), and lies 3.1 Å off the site.", "At a charge of −1 it or the atoms near it can rearrange, but the best such structure that was found misses being stable by 0.40 eV where it comes nearest: it has 4 In at 2.10 Å, where N had 4 In at 2.12 Å.", "By these energies the crystal can't form from N₂ at 1000 K and 1 bar (−1.03 eV for N), so, of the growths that its competing phases allow, the one that needs the least of that gas is taken, whether or not it is the best. These energies put the crystal 47 meV per atom above its competing phases of other formulas, so it is taken as level with them, which narrows the chemical potentials' range or fixes them.", "The levels on the other sites are only for information, and are from r²SCAN's energies in the first supercell, counted from HSE06's valence-band top. On N1 it costs 0.35 eV more in mid-gap, and has (+3/−1) at 0.84 eV. On N4 it costs 0.16 eV more in mid-gap, and has (+3/+2) shallow, about 0.064 eV from the conduction-band bottom by a hydrogen-like model; (+2/+1) shallow, about 0.028 eV from the conduction-band bottom by a hydrogen-like model; (+1/−1) at 0.99 eV.", "These numbers aren't settled, and are only for information. In mid-gap the formation energy came out at 1.41 eV.", "With the Fermi level less than 0.04 eV above the valence-band top its energy is below zero, so it would form until it had pushed the Fermi level back.", "No charge more positive than +3 was calculated, though it may reach one, so a level may be missing, and the formation energy too high. At a charge of +3 it has moved so far that it is really an interstitial beside a vacancy. Only the nearest neighbours are listed, so longer bonds may be left out. An element's sites are numbered in the order in which the structure lists them.", "The remaining notes are on the crystal's structure and ground state.", "Another structure of this formula, one from the Materials Project in space group P6_3mc, lies 26 meV per atom below the crystal.", "In r²SCAN, a gap as narrow as this crystal's is often half the real one, or less."]}, "run_times": {"this_property": ["Our DFT code, r²SCAN single point, 7 runs: from 6 s (8 atoms, 80 k-points) to 2.0 min (72 atoms, 1 k-point, spin-polarised, charged cell) on 4 vCPUs (Intel Xeon), summing to 7.7 min.", "Our DFT code, HSE06 single point with band energies (8 atoms, 135 k-points, bands at 1 k-point): 65 s on 16 vCPUs (AMD EPYC).", "Our DFT code, r²SCAN single point with band energies (8 atoms, 225 k-points, bands at 4 k-points): 16 s on 4 vCPUs (Intel Xeon).", "Our DFT code, r²SCAN DFPT permittivity and Born charges with their ground state (8 atoms, 80 k-points): 64 s on 16 vCPUs (AMD EPYC).", "Our DFT code, r²SCAN DFPT Γ-point phonons with their ground state (8 atoms, 80 k-points): 5.4 min on 16 vCPUs (AMD EPYC).", "pydefect, finite-size charge corrections, 107 runs: 2 to 4 s each on 4 vCPUs, summing to 4.0 min.", "Its runs, timed or not, include those on the perfect crystal, and any on an element, but not those behind its hull of competing phases."]}}